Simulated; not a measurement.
{"formula": "BaSr2GaO4F", "space_group": "I4/mcm", "property": "Seebeck coefficient against doping and temperature", "of": {"carriers": "holes"}, "method": {"name": "Boltzmann equation at a constant relaxation time, on r²SCAN's bands with spin–orbit coupling", "program": "The DFT code and BoltzTraP2 26.3.1"}, "notes": ["BoltzTraP2 interpolated the bands from 77 k-points that symmetry leaves distinct, and misses further points near the edges by about 2 meV.", "Each mass is that of one parabolic band with as many holes and the same conductivity or Seebeck coefficient.", "The values without an axis are for grains of all orientations side by side.", "While one sign of carrier conducts, the coefficient depends on how the relaxation time changes with energy, and not on its length. The second set of values has scattering in proportion to the density of states, which in doped crystals missed measurements by more, nearly always falling short, and sometimes had the wrong sign.", "Doping only moves the Fermi level in the static crystal's bands, which is crude at 10²¹ per cm³. Phonon drag and polarons are left out, and whether the crystal can be so doped or so heated isn't calculated.", "The remaining notes are on the crystal's structure and ground state.", "The gap in r²SCAN is typically 20 to 30% too narrow, by our tests."], "caution": "Some of these results are doubtful; see the notes after them.", "structure": {"cell": {"a": 6.904, "c": 11.427}, "sites": [["Ba", "4a", 0, 0, 0.25], ["Sr", "8h", 0.1676, 0.6676, 0], ["Ga", "4b", 0, 0.5, 0.25], ["O", "16l", 0.1432, 0.6432, 0.3577], ["F", "4c", 0, 0, 0]], "relaxed_in": "r²SCAN", "starting_structure": "a calculated one from the Materials Cloud three-dimensional crystals database, as copied in the data set Massive Atomic Diversity"}, "values": {"net_doping_per_cm3": [1e+18, 1e+19, 1e+20, 1e+21], "seebeck_coefficient_microvolt_per_K": {"300 K": [713, 514, 318, 132], "600 K": [784, 586, 388, 192], "900 K": [824, 625, 427, 230]}, "seebeck_coefficient_with_scattering_by_density_of_states_microvolt_per_K": {"300 K": [654, 456, 260, 84], "600 K": [739, 540, 343, 151], "900 K": [789, 591, 393, 198]}, "seebeck_coefficient_by_axis_microvolt_per_K": {"a": {"300 K": [724, 526, 330, 148], "600 K": [804, 606, 408, 213], "900 K": [841, 642, 444, 247]}, "c": {"300 K": [701, 503, 306, 115], "600 K": [758, 560, 362, 162], "900 K": [795, 597, 398, 200]}}, "conductivity_over_relaxation_time_1e18_per_ohm_m_s": {"300 K": [0.0091, 0.09, 0.89, 7.8], "600 K": [0.006, 0.06, 0.59, 5.3], "900 K": [0.0044, 0.043, 0.43, 4.0]}, "conductivity_over_relaxation_time_by_axis_1e18_per_ohm_m_s": {"a": {"300 K": [0.0067, 0.067, 0.67, 6.1], "600 K": [0.0051, 0.051, 0.51, 4.8], "900 K": [0.0041, 0.041, 0.4, 3.8]}, "c": {"300 K": [0.014, 0.14, 1.3, 11], "600 K": [0.0078, 0.078, 0.77, 6.5], "900 K": [0.005, 0.049, 0.49, 4.3]}}, "fermi_level_below_the_valence_band_top_eV": {"300 K": [-0.15, -0.09, -0.03, 0.04], "600 K": [-0.37, -0.25, -0.13, 0.0], "900 K": [-0.61, -0.43, -0.25, -0.06]}, "conductivity_mass_in_electron_masses": {"300 K": [3.1, 3.1, 3.2, 3.6], "600 K": [4.7, 4.7, 4.7, 5.3], "900 K": [6.5, 6.5, 6.5, 7.0]}, "seebeck_mass_in_electron_masses": {"300 K": [5.5, 5.5, 5.4, 5.1], "600 K": [4.8, 4.8, 4.7, 4.5], "900 K": [4.3, 4.3, 4.3, 4.1]}, "highest_power_factor_over_relaxation_time_1e10_W_per_m_K2_s": {"300 K": 15, "600 K": 20, "900 K": 21}, "doping_at_that_power_factor_per_cm3": {"300 K": 6e+20, "600 K": 1e+21, "900 K": 1e+21}, "seebeck_coefficient_at_that_power_factor_microvolt_per_K": {"300 K": 170, "600 K": 192, "900 K": 230}, "gap_of_these_bands_eV": 4.78}, "ground_state": {"method": "r²SCAN", "program": "dft", "energy_above_hull_meV_per_atom": 0, "magnetic_order": "none"}, "notes_on_the_results": {"notes": ["The bands have a gap of 4.78 eV, against a gap of 4.78 eV without spin–orbit coupling.", "Within 0.3 eV of their top, the valence bands have maxima at the zone-boundary point k = (0.5, 0.5, 0) (2 valleys), at the zone-boundary point k = (0, 0, 1) (one valley, 0.08 eV lower), at a point near k = (0.29, 0.29, 0) (4 valleys, 0.16 eV lower), at Γ (one valley, 0.23 eV lower) and further off at other points. Here k is in the reciprocal axes of the conventional cell. Valleys with a barrier of under 15 meV between them count as one.", "The highest power factor is sought among the dopings of 10¹⁷ to 10²¹ per cm³ that give the coefficient the carriers' own sign, and leave the Fermi level within 0.5 eV of the gap. At 600 and 900 K it is still rising at one of those limits."], "on_the_method": {"known_error": "In our only tests with gaps over 1 eV in r²SCAN, on three oxides and TiCoSb, whose gaps reach 2.2 eV, it fell short of all 14 measured coefficients, typically by a third."}}, "run_times": {"this_property": ["r²SCAN+SOC single point with band energies, 3 runs (18 atoms, 32 k-points): from 16 s (bands at 16 k-points) to 37 s (bands at 75 k-points) on 16 vCPUs (AMD EPYC), summing to 70 s.", "BoltzTraP2, band interpolation and Boltzmann transport (18 atoms, 18 bands, 77 irreducible k-points): 7 s on 4 vCPUs (AMD EPYC).", "BoltzTraP2, band interpolation and search for valleys (18 atoms, 18 bands, 77 irreducible k-points): 3 s on 4 vCPUs (AMD EPYC).", "Together these used 19 vCPU-minutes."]}}